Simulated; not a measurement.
{"series": "A free film of polar orthorhombic (Pca2₁) Hf0.5Zr0.5O2 with (111) faces, 3 layers of cations thick, bare", "what_changes": "the strain", "about": "These values are gathered from the members' own records, and the series may have further members that aren't given here. A pair of members is compared in the methods that have both. The methods disagree on it if two put it in opposite orders, each by more than any stated margin, and it's otherwise too close to tell if one is within that margin. Signs are counted likewise. A percentage is null where the mean size is within the margin. Agreement between methods doesn't show that they're right.", "quantities": [{"quantity": "the film's energy over the compound's usual crystal, in meV per cation", "methods_and_checks": ["Single points, in VASP unless another code is named, on r²SCAN+rVV10 structures that the learned potential PET-MAD searched, at 0 K with static nuclei. One-shot HSE06 is HSE06's energy and levels on r²SCAN+rVV10's orbitals, without self-consistency. r²SCAN+rVV10's bare surface energies, as means over Wulff shapes, against 17 measured on oxides, nearly all by calorimetry on powders: 28% off on average (our mark is 25%), and 7 are too large in size; the changes between them are 79% off (mark 50%), and 37 of 49 go the right way. This missed our marks. The measurements disagree too: monoclinic ZrO2 has 3.45 J/m² by its heat of solution (Radha et al., 2009), and 1.93 by that of adsorbing water (Drazin and Castro, 2015). r²SCAN+rVV10's shifts of the outer atoms, against 18 from diffraction on TiO2, Al2O3, MgO and ZnO: 64% off on average (our mark is 40%), and 12 are too large in size; 16 of 18 have the right sign. This missed our marks. A search with twice the effort, from another seed, found a lower form, by over 0.02 J/m², in 0 of 40 bare films that keep their phase. The largest gain was 0.00 J/m², or 0% of their mean surface energy. The records give the forms so found, but a film with no such start may have missed as much."], "members": [{"member": "at its crystal's own lattice", "note": "Its faces have over 11 μC/cm² of uncancelled charge.", "r²SCAN+rVV10": 790.8, "r²SCAN": 693.7, "PBEsol": 661.3, "LDA": 759.4, "one-shot HSE06": 650.3, "HSE06": 649.1}, {"member": "with its lattice free", "note": "Its faces have over 11 μC/cm² of uncancelled charge.", "r²SCAN+rVV10": 756.1, "r²SCAN": 667.3, "PBEsol": 628.1, "LDA": 704.0, "one-shot HSE06": 617.5, "HSE06": 616.4}], "agreement": {"margin": 5.0, "all methods": {"on_each_member's_sign": {"agree": 2, "disagree": 0}, "on_each_pair's_order": {"agree": 1, "disagree": 0}}, "r²SCAN against r²SCAN+rVV10": {"on_each_member's_sign": {"agree": 2, "disagree": 0}, "on_each_pair's_order": {"agree": 1, "disagree": 0}, "mean_difference": -92.9, "mean_absolute_difference_as_percent_of_the_mean_size": 12.0, "mean_absolute_difference_in_changes_between_members_as_percent_of_their_mean_size": 23.9}, "PBEsol against r²SCAN+rVV10": {"on_each_member's_sign": {"agree": 2, "disagree": 0}, "on_each_pair's_order": {"agree": 1, "disagree": 0}, "mean_difference": -129.0, "mean_absolute_difference_as_percent_of_the_mean_size": 16.6, "mean_absolute_difference_in_changes_between_members_as_percent_of_their_mean_size": 4.3}, "LDA against r²SCAN+rVV10": {"on_each_member's_sign": {"agree": 2, "disagree": 0}, "on_each_pair's_order": {"agree": 1, "disagree": 0}, "mean_difference": -41.8, "mean_absolute_difference_as_percent_of_the_mean_size": 5.4, "mean_absolute_difference_in_changes_between_members_as_percent_of_their_mean_size": 59.7}, "one-shot HSE06 against r²SCAN+rVV10": {"on_each_member's_sign": {"agree": 2, "disagree": 0}, "on_each_pair's_order": {"agree": 1, "disagree": 0}, "mean_difference": -140.0, "mean_absolute_difference_as_percent_of_the_mean_size": 18.0, "mean_absolute_difference_in_changes_between_members_as_percent_of_their_mean_size": 5.5}, "HSE06 against r²SCAN+rVV10": {"on_each_member's_sign": {"agree": 2, "disagree": 0}, "on_each_pair's_order": {"agree": 1, "disagree": 0}, "mean_difference": -141.0, "mean_absolute_difference_as_percent_of_the_mean_size": 18.2, "mean_absolute_difference_in_changes_between_members_as_percent_of_their_mean_size": 5.8}}}, {"quantity": "the film's gap, in eV", "methods_and_checks": ["Single points, in VASP unless another code is named, on r²SCAN+rVV10 structures that the learned potential PET-MAD searched, at 0 K with static nuclei. One-shot HSE06 is HSE06's energy and levels on r²SCAN+rVV10's orbitals, without self-consistency. The crystals' ionisation energies in HSE06, one-shot or self-consistent, against 9 from photoemission on oxides and GaN: 7% off on average (our mark is 10%), and 3 are too large in size; the changes between them are 71% off (mark 50%), and 24 of 27 go the right way. This missed our marks. A search with twice the effort, from another seed, found a lower form, by over 0.02 J/m², in 0 of 40 bare films that keep their phase. The largest gain was 0.00 J/m², or 0% of their mean surface energy. The records give the forms so found, but a film with no such start may have missed as much. One-shot gaps are wider than self-consistent ones by 10% in TiO2, 32% in CeO2, and within 5% of them in our other compounds that had both."], "members": [{"member": "at its crystal's own lattice", "note": "Its faces have over 11 μC/cm² of uncancelled charge.", "r²SCAN+rVV10": 3.79, "one-shot HSE06": 5.0, "HSE06": 4.84}, {"member": "with its lattice free", "note": "Its faces have over 11 μC/cm² of uncancelled charge.", "r²SCAN+rVV10": 3.78, "one-shot HSE06": 4.99, "HSE06": 4.83}], "agreement": {"margin": 0.05, "all methods": {"on_each_member's_sign": {"agree": 2, "disagree": 0}, "on_each_pair's_order": {"agree": 0, "disagree": 0, "too_close_to_tell": 1}}, "one-shot HSE06 against r²SCAN+rVV10": {"on_each_member's_sign": {"agree": 2, "disagree": 0}, "on_each_pair's_order": {"agree": 0, "disagree": 0, "too_close_to_tell": 1}, "mean_difference": 1.21, "mean_absolute_difference_as_percent_of_the_mean_size": 32.0, "mean_absolute_difference_in_changes_between_members_as_percent_of_their_mean_size": null}, "HSE06 against r²SCAN+rVV10": {"on_each_member's_sign": {"agree": 2, "disagree": 0}, "on_each_pair's_order": {"agree": 0, "disagree": 0, "too_close_to_tell": 1}, "mean_difference": 1.05, "mean_absolute_difference_as_percent_of_the_mean_size": 27.7, "mean_absolute_difference_in_changes_between_members_as_percent_of_their_mean_size": null}}}, {"quantity": "the vacuum's level beside the polarisation's negative face, over that beside its positive one, in eV", "methods_and_checks": ["Single points, in VASP unless another code is named, on r²SCAN+rVV10 structures that the learned potential PET-MAD searched, at 0 K with static nuclei. One-shot HSE06 is HSE06's energy and levels on r²SCAN+rVV10's orbitals, without self-consistency. It hasn't been checked against measurements. A search with twice the effort, from another seed, found a lower form, by over 0.02 J/m², in 0 of 40 bare films that keep their phase. The largest gain was 0.00 J/m², or 0% of their mean surface energy. The records give the forms so found, but a film with no such start may have missed as much."], "members": [{"member": "at its crystal's own lattice", "note": "Its faces have over 11 μC/cm² of uncancelled charge.", "r²SCAN+rVV10": 0.88, "r²SCAN": 0.88, "PBEsol": 0.8, "LDA": 0.8}, {"member": "with its lattice free", "note": "Its faces have over 11 μC/cm² of uncancelled charge.", "r²SCAN+rVV10": 1.2, "r²SCAN": 1.2, "PBEsol": 1.1, "LDA": 1.11}], "agreement": {"margin": 0.05, "all methods": {"on_each_member's_sign": {"agree": 2, "disagree": 0}, "on_each_pair's_order": {"agree": 1, "disagree": 0}}, "r²SCAN against r²SCAN+rVV10": {"on_each_member's_sign": {"agree": 2, "disagree": 0}, "on_each_pair's_order": {"agree": 1, "disagree": 0}, "mean_difference": 0.0, "mean_absolute_difference_as_percent_of_the_mean_size": 0.0, "mean_absolute_difference_in_changes_between_members_as_percent_of_their_mean_size": 0.0}, "PBEsol against r²SCAN+rVV10": {"on_each_member's_sign": {"agree": 2, "disagree": 0}, "on_each_pair's_order": {"agree": 1, "disagree": 0}, "mean_difference": -0.09, "mean_absolute_difference_as_percent_of_the_mean_size": 8.7, "mean_absolute_difference_in_changes_between_members_as_percent_of_their_mean_size": 6.2}, "LDA against r²SCAN+rVV10": {"on_each_member's_sign": {"agree": 2, "disagree": 0}, "on_each_pair's_order": {"agree": 1, "disagree": 0}, "mean_difference": -0.085, "mean_absolute_difference_as_percent_of_the_mean_size": 8.2, "mean_absolute_difference_in_changes_between_members_as_percent_of_their_mean_size": 3.1}}}, {"quantity": "the polar shift in the film's middle, as a percentage of the crystal's", "methods_and_checks": ["Single points, in VASP unless another code is named, on r²SCAN+rVV10 structures that the learned potential PET-MAD searched, at 0 K with static nuclei. One-shot HSE06 is HSE06's energy and levels on r²SCAN+rVV10's orbitals, without self-consistency. It hasn't been checked against measurements. A search with twice the effort, from another seed, found a lower form, by over 0.02 J/m², in 0 of 40 bare films that keep their phase. The largest gain was 0.00 J/m², or 0% of their mean surface energy. The records give the forms so found, but a film with no such start may have missed as much."], "members": [{"member": "at its crystal's own lattice", "note": "Its faces have over 11 μC/cm² of uncancelled charge.", "r²SCAN+rVV10": 77.0}, {"member": "with its lattice free", "note": "Its faces have over 11 μC/cm² of uncancelled charge.", "r²SCAN+rVV10": 71.0}]}]}